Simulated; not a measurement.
{"formula": "LaS2", "space_group": "P2_1/c", "property": "surface energy and band edges", "of": {"face": "(1 0 -1)", "termination": "La, with S at 0.26 Å beneath it as cut"}, "method": {"name": "r²SCAN on a slab, with HSE06 for the band edges that are marked so", "program": "dft", "known_error": "In our tests on ten faces, ionisation energies were on average 0.4 eV off in HSE06 and 0.8 in r²SCAN, and up to 1.1 and 1.7 too low (MgO), and seven faces' affinities 0.3 and 0.4 eV off on average, and up to 0.9 and 1.2; the surface energy is untested."}, "notes": ["The cut breaks 16.6 La–S (2.89 to 3.21 Å) bonds per nm², for the two new faces together.", "The slab is bare and stoichiometric. A learned potential (PET-OMat) chose its cut and starting positions, from which r²SCAN relaxed it, with its middle held. A reconstruction may have been missed."], "structure": {"cell": {"a": 8.215, "b": 4.15, "c": 8.227, "beta": 90.09}, "sites": [["La", "4e", 0.2232, 0.2081, 0.3695], ["S", "4e", 0.1347, 0.7351, 0.1261], ["S", "4e", 0.4973, 0.65, 0.3954]], "relaxed_in": "r²SCAN", "starting_structure": "a calculated one from the Materials Project", "slab": {"atoms": 36, "thickness_A": 17.5, "surface_cell": {"a": 4.15, "b": 11.62, "gamma": 90.0}}}, "values": {"surface_energy_J_per_m2": 0.8, "ionisation_energy_eV": 4.65, "electron_affinity_eV": 3.71, "ionisation_energy_hse06_eV": 4.96, "electron_affinity_hse06_eV": 3.63, "gap_at_face_eV": 0.94, "tensile_surface_stress_averaged_over_directions_N_per_m": 0.1, "outer_atoms_move_out_from_slab_middle_A": {"La": -0.37}}, "ground_state": {"method": "r²SCAN", "program": "dft", "energy_above_hull_meV_per_atom": 0, "magnetic_order": "none"}, "notes_on_the_results": {"notes": ["The remaining notes are on the crystal's structure and ground state.", "At its size, the gap in r²SCAN is typically 20 to 40% too narrow, by our tests, and can be under half the real one."]}, "run_times": {"this_property": ["The learned potential PET-OMat, first guess at the structure, which DFT may not use (12 atoms): 16 s on 4 vCPUs (AMD EPYC).", "The learned potential PET-OMat, screening and relaxations of candidate slabs, 3 runs (at most 128 atoms): from 28 s (1 face) to 6.5 min (15 faces) on 16 vCPUs, summing to 7.5 min.", "r²SCAN relaxation in a fixed cell, 6 runs (cell with vacuum): from 16 s (36 atoms, 18 k-points, 2 steps) to 96 s (36 atoms, 18 k-points, 5 steps) on 16 vCPUs (AMD EPYC), summing to 4.2 min.", "r²SCAN single point, 6 runs (cell with vacuum): from 21 s to 42 s (both of those: 36 atoms, 28 k-points) on 16 vCPUs (AMD EPYC), summing to 2.5 min.", "r²SCAN single point, 6 runs: from 19 s (12 atoms, 140 k-points) to 36 s (24 atoms, 8 k-points, cell with vacuum) on 4 vCPUs (AMD EPYC), summing to 2.4 min.", "r²SCAN single point with band energies, 3 runs (36 atoms, cell with vacuum): from 57 s to 80 s (both of those: 28 k-points, bands at 26 k-points) on 16 vCPUs (AMD EPYC), summing to 3.3 min.", "r²SCAN single point with band energies, 2 runs (12 atoms, 72 k-points, bands at 1 k-point): 15 s each on 4 vCPUs (AMD EPYC).", "HSE06 single point (12 atoms, 72 k-points): 23 s on 16 vCPUs (AMD EPYC).", "HSE06 single point, 3 runs (24 atoms, 8 k-points, cell with vacuum): 7.6 to 18 min each on 16 vCPUs (AMD EPYC), summing to 40 min.", "Together these used 16 vCPU-hours.", "These runs were for 3 cuts of its faces together."]}}